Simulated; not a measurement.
{"series": "Metals through hexagonal bilayer SiO₂ with no defect", "what_changes": "the metal", "about": "These values are gathered from the members' own records, and the series may have further members that aren't given here. A pair of members is compared in the methods that have both. The methods disagree on it if two put it in opposite orders, each by more than any stated margin, and it's otherwise too close to tell if one is within that margin. Signs are counted likewise. A percentage is null where the mean size is within the margin. Agreement between methods doesn't show that they're right.", "quantities": [{"quantity": "the barrier for one neutral atom to pass through, from where it lands on the upper face (0 where it falls into the opening; a low one can hide a deep trap, as it leaves out the energy to get away), in eV", "methods_and_checks": ["Plane-wave PAW DFT in our DFT code, on a neutral, free-standing sheet. r²SCAN+rVV10 (in TaS₂ and NbS₂, rev-vdW-DF2) relaxed the minima and paths, which the learned potential PET-MAD-S 1.6 proposed, and the other functionals are single points at its structures. The barriers are unchecked, as we found no measured one for a metal's passage through a known opening. Against related measurements, mostly on supported sheets or bulk crystals, r²SCAN+rVV10 missed two of our marks. Taking a top under the free atom's energy plus 0.3 eV as passable, it gave 4 of 5 reported outcomes (3 of them inferred with DFT's help), but not the only one that was blocked, Au at bilayer silica. For K on graphene it gave a binding 46% (0.46 eV) stronger, and a height just over 7% lower, than those on graphite, against marks of 25% and 7%. It met our marks on 6 bond lengths in graphene's holes (1.2% off on average; 4 are EXAFS fits of N-doped carbon powders) and on adatoms' sites and magnetism (5 of 6 right, but not Co's site). The search can miss a lower path or minimum. A second one, with other random starts and twice the effort, moved 5 of 58 random cases' barriers by over 0.1 eV: one down by 0.4 eV (53%), and four up by 8 to 14%. Another learned potential led DFT to a barrier over 0.1 eV lower in 2 of 27 (by 4 to 5%), and to such a deeper minimum in 1 of 28 (by 7% of its binding). Cells about twice as large moved 10 barriers by 0.05 eV on average (1.5% of their mean, but 45% of the smallest), and their binding energies by up to 7%, though the cases that depend most on the k-mesh weren't among them. In 4 cases VASP, on the same structures, differed by up to 0.02 eV in the barrier (at most 8%) and up to 0.13 eV in the binding energy (29% of that one)."], "members": [{"member": "Li", "r²SCAN+rVV10": 0.52, "HSE06+rVV10": 0.51, "rev-vdW-DF2": 0.64, "RPBE": 0.6}, {"member": "Na", "r²SCAN+rVV10": 0.7, "HSE06+rVV10": 0.65, "rev-vdW-DF2": 0.75, "RPBE": 0.84}, {"member": "Mg", "r²SCAN+rVV10": 1.32, "HSE06+rVV10": 1.33, "rev-vdW-DF2": 1.32, "RPBE": 1.79}, {"member": "Al", "r²SCAN+rVV10": 0.97, "HSE06+rVV10": 0.94, "rev-vdW-DF2": 1.04, "RPBE": 1.55}, {"member": "K", "r²SCAN+rVV10": 1.08, "HSE06+rVV10": 1.14, "rev-vdW-DF2": 1.17, "RPBE": 1.58}, {"member": "Ca", "r²SCAN+rVV10": 1.6, "HSE06+rVV10": 1.57, "rev-vdW-DF2": 1.53, "RPBE": 1.74}, {"member": "Sc", "note": "In r²SCAN+rVV10 the cell's moment is 1 μB at the upper landing and 3 at the top, so the barrier assumes that the spin changes freely on the way.", "r²SCAN+rVV10": 1.14, "HSE06+rVV10": 1.19, "rev-vdW-DF2": 1.34, "RPBE": 1.17}, {"member": "Ti", "r²SCAN+rVV10": 0.53, "HSE06+rVV10": 0.57, "rev-vdW-DF2": 0.5, "RPBE": 0.91}, {"member": "V", "r²SCAN+rVV10": 0.43, "HSE06+rVV10": 0.48, "rev-vdW-DF2": 0.43, "RPBE": 0.81}, {"member": "Cr", "r²SCAN+rVV10": 0.63, "HSE06+rVV10": 0.65, "rev-vdW-DF2": 0.62, "RPBE": 1.02}, {"member": "Mn", "r²SCAN+rVV10": 0.92, "HSE06+rVV10": 1.2, "rev-vdW-DF2": 1.0, "RPBE": 1.61}, {"member": "Fe", "r²SCAN+rVV10": 0.41, "HSE06+rVV10": 0.56, "rev-vdW-DF2": 0.45, "RPBE": 0.87}, {"member": "Co", "r²SCAN+rVV10": 0.0, "HSE06+rVV10": 0.0, "rev-vdW-DF2": 0.01, "RPBE": 0.02}, {"member": "Cu", "note": "A trap lies on the path, out of which the atom has to climb about 0.4 eV in r²SCAN+rVV10, more than the barrier from above.", "r²SCAN+rVV10": 0.13, "HSE06+rVV10": 0.26, "rev-vdW-DF2": 0.23, "RPBE": 0.51}, {"member": "Zn", "r²SCAN+rVV10": 0.96, "HSE06+rVV10": 1.09, "rev-vdW-DF2": 1.14, "RPBE": 1.65}, {"member": "Ga", "r²SCAN+rVV10": 0.75, "HSE06+rVV10": 0.81, "rev-vdW-DF2": 0.91, "RPBE": 1.19}, {"member": "Sr", "r²SCAN+rVV10": 1.68, "HSE06+rVV10": 1.76, "rev-vdW-DF2": 1.61, "RPBE": 2.05}, {"member": "Y", "note": "A trap lies on the path, out of which the atom has to climb about 2.2 eV in r²SCAN+rVV10, more than the barrier from above. The highest band stopped early, with forces of up to 0.17 eV/Å, though its top had settled.", "r²SCAN+rVV10": 1.34, "HSE06+rVV10": 1.29, "rev-vdW-DF2": 1.43, "RPBE": 1.15}, {"member": "Zr", "note": "A trap lies on the path, out of which the atom has to climb about 1.3 eV in r²SCAN+rVV10, more than the barrier from above. In r²SCAN+rVV10 the cell's moment is 2 μB at the upper landing and 4 at the top, so the barrier assumes that the spin changes freely on the way.", "r²SCAN+rVV10": 0.98, "HSE06+rVV10": 1.0, "rev-vdW-DF2": 1.19, "RPBE": 0.89}, {"member": "Nb", "r²SCAN+rVV10": 0.71, "HSE06+rVV10": 0.71, "rev-vdW-DF2": 0.64, "RPBE": 1.18}, {"member": "Mo", "r²SCAN+rVV10": 1.25, "HSE06+rVV10": 1.19, "rev-vdW-DF2": 1.15, "RPBE": 1.7}, {"member": "Ru", "r²SCAN+rVV10": 0.3, "HSE06+rVV10": 0.29, "rev-vdW-DF2": 0.32, "RPBE": 0.41}, {"member": "Rh", "r²SCAN+rVV10": 0.25, "HSE06+rVV10": 0.21, "rev-vdW-DF2": 0.22, "RPBE": 0.22}, {"member": "Pd", "note": "From above the atom relaxes as far as it does from below, so no barrier was found on the way in. What holds it back is the depth of its minimum. Another drop stopped further out, at a height of 4.3 Å and 0.8 eV higher in r²SCAN+rVV10, and the hop in from there wasn't climbed.", "r²SCAN+rVV10": 0.0}, {"member": "Ag", "r²SCAN+rVV10": 0.5, "HSE06+rVV10": 0.66, "rev-vdW-DF2": 0.66, "RPBE": 1.16}, {"member": "Cd", "r²SCAN+rVV10": 1.45, "HSE06+rVV10": 1.61, "rev-vdW-DF2": 1.68, "RPBE": 2.34}, {"member": "In", "r²SCAN+rVV10": 1.29, "HSE06+rVV10": 1.38, "rev-vdW-DF2": 1.52, "RPBE": 2.26}, {"member": "Sn", "r²SCAN+rVV10": 1.72, "HSE06+rVV10": 1.71, "rev-vdW-DF2": 1.73, "RPBE": 2.39}, {"member": "Sb", "note": "In r²SCAN+rVV10 the cell's moment is 3 μB at the upper landing and 1 at the top, so the barrier assumes that the spin changes freely on the way. The top is a crossing of two electronic states, and not a smooth saddle. Other functionals would put that crossing elsewhere, so their single points there are probably too low.", "r²SCAN+rVV10": 2.7, "HSE06+rVV10": 2.61, "rev-vdW-DF2": 2.58, "RPBE": 3.49}, {"member": "Cs", "r²SCAN+rVV10": 2.9, "HSE06+rVV10": 2.83, "rev-vdW-DF2": 2.94, "RPBE": 3.58}, {"member": "Hf", "note": "A trap lies on the path, out of which the atom has to climb about 3.5 eV in r²SCAN+rVV10, more than the barrier from above. In r²SCAN+rVV10 the cell's moment is 2 μB at the upper landing and 0 at the top, so the barrier assumes that the spin changes freely on the way.", "r²SCAN+rVV10": 2.28, "HSE06+rVV10": 2.29, "rev-vdW-DF2": 1.84, "RPBE": 1.88}, {"member": "Ta", "note": "A trap lies on the path, out of which the atom has to climb about 2.4 eV in r²SCAN+rVV10, more than the barrier from above. In r²SCAN+rVV10 the cell's moment is 3 μB at the upper landing and 5 at the top, so the barrier assumes that the spin changes freely on the way. Another proposed path gave no reliable top, and could be lower.", "r²SCAN+rVV10": 0.72, "HSE06+rVV10": 0.86, "rev-vdW-DF2": 0.93, "RPBE": 1.28}, {"member": "W", "note": "A trap lies on the path, out of which the atom has to climb about 1.8 eV in r²SCAN+rVV10, more than the barrier from above. In r²SCAN+rVV10 the cell's moment is 6 μB at the upper landing and 4 at the top, so the barrier assumes that the spin changes freely on the way. The top is a crossing of two electronic states, and not a smooth saddle. Other functionals would put that crossing elsewhere, so their single points there are probably too low. 1 of the proposed minima didn't relax in DFT, and could be lower.", "r²SCAN+rVV10": 1.25, "HSE06+rVV10": 1.24, "rev-vdW-DF2": 0.98, "RPBE": 1.6}, {"member": "Re", "r²SCAN+rVV10": 1.18, "HSE06+rVV10": 1.46, "rev-vdW-DF2": 1.46, "RPBE": 2.12}, {"member": "Ir", "note": "A trap lies on the path, out of which the atom has to climb about 1.3 eV in r²SCAN+rVV10, more than the barrier from above. In r²SCAN+rVV10 the cell's moment is 3 μB at the upper landing and 1 at the top, so the barrier assumes that the spin changes freely on the way. The top is a crossing of two electronic states, and not a smooth saddle. Other functionals would put that crossing elsewhere, so their single points there are probably too low.", "r²SCAN+rVV10": 0.44, "HSE06+rVV10": 0.48, "rev-vdW-DF2": 0.27, "RPBE": 0.86}, {"member": "Au", "note": "A trap lies on the path, out of which the atom has to climb about 0.9 eV in r²SCAN+rVV10, more than the barrier from above.", "r²SCAN+rVV10": 0.48, "HSE06+rVV10": 0.64, "rev-vdW-DF2": 0.61, "RPBE": 1.11}, {"member": "Pb", "r²SCAN+rVV10": 1.92, "HSE06+rVV10": 1.92, "rev-vdW-DF2": 1.97, "RPBE": 2.71}], "agreement": {"margin": 0.1, "all methods": {"on_each_member's_sign": {"agree": 35, "disagree": 0, "too_close_to_tell": 1}, "on_each_pair's_order": {"agree": 481, "disagree": 50, "too_close_to_tell": 99}}, "HSE06+rVV10 against r²SCAN+rVV10": {"on_each_member's_sign": {"agree": 35, "disagree": 0, "too_close_to_tell": 1}, "on_each_pair's_order": {"agree": 544, "disagree": 2, "too_close_to_tell": 84}, "mean_difference": 0.0461, "mean_absolute_difference_as_percent_of_the_mean_size": 6.9, "mean_absolute_difference_in_changes_between_members_as_percent_of_their_mean_size": 13.4}, "rev-vdW-DF2 against r²SCAN+rVV10": {"on_each_member's_sign": {"agree": 35, "disagree": 0, "too_close_to_tell": 1}, "on_each_pair's_order": {"agree": 535, "disagree": 8, "too_close_to_tell": 87}, "mean_difference": 0.0383, "mean_absolute_difference_as_percent_of_the_mean_size": 11.1, "mean_absolute_difference_in_changes_between_members_as_percent_of_their_mean_size": 21.4}, "RPBE against r²SCAN+rVV10": {"on_each_member's_sign": {"agree": 35, "disagree": 0, "too_close_to_tell": 1}, "on_each_pair's_order": {"agree": 500, "disagree": 33, "too_close_to_tell": 97}, "mean_difference": 0.411, "mean_absolute_difference_as_percent_of_the_mean_size": 43.4, "mean_absolute_difference_in_changes_between_members_as_percent_of_their_mean_size": 49.1}}}, {"quantity": "the atom's binding energy in the deepest minimum that was found at the opening with the sheet's atoms in their places, from the free atom (positive where it binds), in eV", "methods_and_checks": ["Plane-wave PAW DFT in our DFT code, on a neutral, free-standing sheet. r²SCAN+rVV10 (in TaS₂ and NbS₂, rev-vdW-DF2) relaxed the minima and paths, which the learned potential PET-MAD-S 1.6 proposed, and the other functionals are single points at its structures. The barriers are unchecked, as we found no measured one for a metal's passage through a known opening. Against related measurements, mostly on supported sheets or bulk crystals, r²SCAN+rVV10 missed two of our marks. Taking a top under the free atom's energy plus 0.3 eV as passable, it gave 4 of 5 reported outcomes (3 of them inferred with DFT's help), but not the only one that was blocked, Au at bilayer silica. For K on graphene it gave a binding 46% (0.46 eV) stronger, and a height just over 7% lower, than those on graphite, against marks of 25% and 7%. It met our marks on 6 bond lengths in graphene's holes (1.2% off on average; 4 are EXAFS fits of N-doped carbon powders) and on adatoms' sites and magnetism (5 of 6 right, but not Co's site). The search can miss a lower path or minimum. A second one, with other random starts and twice the effort, moved 5 of 58 random cases' barriers by over 0.1 eV: one down by 0.4 eV (53%), and four up by 8 to 14%. Another learned potential led DFT to a barrier over 0.1 eV lower in 2 of 27 (by 4 to 5%), and to such a deeper minimum in 1 of 28 (by 7% of its binding). Cells about twice as large moved 10 barriers by 0.05 eV on average (1.5% of their mean, but 45% of the smallest), and their binding energies by up to 7%, though the cases that depend most on the k-mesh weren't among them. In 4 cases VASP, on the same structures, differed by up to 0.02 eV in the barrier (at most 8%) and up to 0.13 eV in the binding energy (29% of that one)."], "members": [{"member": "Li", "r²SCAN+rVV10": 0.32, "HSE06+rVV10": 0.23, "rev-vdW-DF2": 0.51, "RPBE": 0.0}, {"member": "Na", "r²SCAN+rVV10": 0.21, "HSE06+rVV10": 0.08, "rev-vdW-DF2": 0.33, "RPBE": -0.18}, {"member": "Mg", "r²SCAN+rVV10": 0.11, "HSE06+rVV10": 0.13, "rev-vdW-DF2": 0.12, "RPBE": -0.05}, {"member": "Al", "r²SCAN+rVV10": 0.18, "HSE06+rVV10": 0.19, "rev-vdW-DF2": 0.19, "RPBE": -0.1}, {"member": "K", "r²SCAN+rVV10": 0.6, "HSE06+rVV10": 0.45, "rev-vdW-DF2": 0.72, "RPBE": 0.08}, {"member": "Ca", "r²SCAN+rVV10": 0.43, "HSE06+rVV10": 0.01, "rev-vdW-DF2": 0.45, "RPBE": -0.53}, {"member": "Sc", "r²SCAN+rVV10": 0.49, "HSE06+rVV10": 0.13, "rev-vdW-DF2": 0.56, "RPBE": -0.44}, {"member": "Ti", "r²SCAN+rVV10": 0.27, "HSE06+rVV10": 0.15, "rev-vdW-DF2": 0.31, "RPBE": -0.05}, {"member": "V", "r²SCAN+rVV10": 0.34, "HSE06+rVV10": 0.26, "rev-vdW-DF2": 0.38, "RPBE": -0.02}, {"member": "Cr", "r²SCAN+rVV10": 0.17, "HSE06+rVV10": 0.12, "rev-vdW-DF2": 0.15, "RPBE": -0.17}, {"member": "Mn", "r²SCAN+rVV10": 0.13, "HSE06+rVV10": 0.14, "rev-vdW-DF2": 0.13, "RPBE": -0.06}, {"member": "Fe", "r²SCAN+rVV10": 0.21, "HSE06+rVV10": -0.04, "rev-vdW-DF2": 0.13, "RPBE": -0.2}, {"member": "Co", "r²SCAN+rVV10": 0.42, "HSE06+rVV10": -0.03, "rev-vdW-DF2": 0.12, "RPBE": -0.69}, {"member": "Cu", "r²SCAN+rVV10": 0.51, "HSE06+rVV10": 0.21, "rev-vdW-DF2": 0.2, "RPBE": -0.58}, {"member": "Zn", "r²SCAN+rVV10": 0.12, "HSE06+rVV10": 0.12, "rev-vdW-DF2": 0.09, "RPBE": -0.12}, {"member": "Ga", "r²SCAN+rVV10": 0.23, "HSE06+rVV10": 0.18, "rev-vdW-DF2": 0.2, "RPBE": -0.45}, {"member": "Sr", "r²SCAN+rVV10": 0.46, "HSE06+rVV10": 0.11, "rev-vdW-DF2": 0.45, "RPBE": -0.57}, {"member": "Y", "note": "The highest band stopped early, with forces of up to 0.17 eV/Å, though its top had settled.", "r²SCAN+rVV10": 1.47, "HSE06+rVV10": 1.31, "rev-vdW-DF2": 1.6, "RPBE": 0.84}, {"member": "Zr", "r²SCAN+rVV10": 1.8, "HSE06+rVV10": 1.95, "rev-vdW-DF2": 2.3, "RPBE": 1.54}, {"member": "Nb", "note": "In its deepest minimum the guest has opened a bond of the sheet, and pushed one O 1.6 Å from its site. That minimum still counts, as each atom keeps at least half of its bonds.", "r²SCAN+rVV10": 1.02, "HSE06+rVV10": 1.05, "rev-vdW-DF2": 1.51, "RPBE": 0.74}, {"member": "Mo", "r²SCAN+rVV10": 0.2, "HSE06+rVV10": 0.16, "rev-vdW-DF2": 0.18, "RPBE": -0.17}, {"member": "Ru", "r²SCAN+rVV10": 0.34, "HSE06+rVV10": 0.05, "rev-vdW-DF2": 0.62, "RPBE": -0.24}, {"member": "Rh", "r²SCAN+rVV10": 0.81, "HSE06+rVV10": 0.59, "rev-vdW-DF2": 0.84, "RPBE": -0.28}, {"member": "Pd", "r²SCAN+rVV10": 1.34, "HSE06+rVV10": 0.87, "rev-vdW-DF2": 0.87, "RPBE": -0.15}, {"member": "Ag", "r²SCAN+rVV10": 0.42, "HSE06+rVV10": 0.1, "rev-vdW-DF2": 0.07, "RPBE": -0.93}, {"member": "Cd", "r²SCAN+rVV10": 0.15, "HSE06+rVV10": 0.14, "rev-vdW-DF2": 0.1, "RPBE": -0.15}, {"member": "In", "r²SCAN+rVV10": 0.23, "HSE06+rVV10": 0.21, "rev-vdW-DF2": 0.21, "RPBE": -0.16}, {"member": "Sn", "r²SCAN+rVV10": 0.3, "HSE06+rVV10": 0.28, "rev-vdW-DF2": 0.24, "RPBE": -0.09}, {"member": "Sb", "note": "The top is a crossing of two electronic states, and not a smooth saddle. Other functionals would put that crossing elsewhere, so their single points there are probably too low.", "r²SCAN+rVV10": 0.15, "HSE06+rVV10": 0.16, "rev-vdW-DF2": 0.15, "RPBE": -0.11}, {"member": "Cs", "r²SCAN+rVV10": 0.72, "HSE06+rVV10": 0.6, "rev-vdW-DF2": 0.85, "RPBE": 0.15}, {"member": "Hf", "note": "In r²SCAN+rVV10 a minimum with an atom of the sheet out of its place lies 2.17 eV deeper.", "r²SCAN+rVV10": 1.92, "HSE06+rVV10": 1.76, "rev-vdW-DF2": 1.95, "RPBE": 1.25}, {"member": "Ta", "note": "In its deepest minimum the guest has opened a bond of the sheet, and pushed one O 2.0 Å from its site. That minimum still counts, as each atom keeps at least half of its bonds. Another proposed path gave no reliable top, and could be lower.", "r²SCAN+rVV10": 2.0, "HSE06+rVV10": 1.82, "rev-vdW-DF2": 2.11, "RPBE": 1.48}, {"member": "W", "note": "In its deepest minimum the guest has opened a bond of the sheet, and pushed one O 1.9 Å from its site. That minimum still counts, as each atom keeps at least half of its bonds. The top is a crossing of two electronic states, and not a smooth saddle. Other functionals would put that crossing elsewhere, so their single points there are probably too low. 1 of the proposed minima didn't relax in DFT, and could be lower.", "r²SCAN+rVV10": 0.77, "HSE06+rVV10": 0.71, "rev-vdW-DF2": 1.51, "RPBE": 0.67}, {"member": "Re", "r²SCAN+rVV10": 0.16, "HSE06+rVV10": 0.18, "rev-vdW-DF2": 0.13, "RPBE": -0.13}, {"member": "Ir", "note": "The top is a crossing of two electronic states, and not a smooth saddle. Other functionals would put that crossing elsewhere, so their single points there are probably too low.", "r²SCAN+rVV10": 1.19, "HSE06+rVV10": 0.96, "rev-vdW-DF2": 1.59, "RPBE": 0.6}, {"member": "Au", "r²SCAN+rVV10": 0.75, "HSE06+rVV10": 0.37, "rev-vdW-DF2": 0.34, "RPBE": -0.81}, {"member": "Pb", "r²SCAN+rVV10": 0.32, "HSE06+rVV10": 0.28, "rev-vdW-DF2": 0.25, "RPBE": -0.07}], "agreement": {"margin": 0.1, "all methods": {"on_each_member's_sign": {"agree": 8, "disagree": 20, "too_close_to_tell": 9}, "on_each_pair's_order": {"agree": 286, "disagree": 178, "too_close_to_tell": 202}}, "HSE06+rVV10 against r²SCAN+rVV10": {"on_each_member's_sign": {"agree": 31, "disagree": 0, "too_close_to_tell": 6}, "on_each_pair's_order": {"agree": 382, "disagree": 47, "too_close_to_tell": 237}, "mean_difference": -0.142, "mean_absolute_difference_as_percent_of_the_mean_size": 27.1, "mean_absolute_difference_in_changes_between_members_as_percent_of_their_mean_size": 33.1}, "rev-vdW-DF2 against r²SCAN+rVV10": {"on_each_member's_sign": {"agree": 34, "disagree": 0, "too_close_to_tell": 3}, "on_each_pair's_order": {"agree": 438, "disagree": 27, "too_close_to_tell": 201}, "mean_difference": 0.0324, "mean_absolute_difference_as_percent_of_the_mean_size": 26.9, "mean_absolute_difference_in_changes_between_members_as_percent_of_their_mean_size": 46.4}, "RPBE against r²SCAN+rVV10": {"on_each_member's_sign": {"agree": 8, "disagree": 20, "too_close_to_tell": 9}, "on_each_pair's_order": {"agree": 301, "disagree": 161, "too_close_to_tell": 204}, "mean_difference": -0.579, "mean_absolute_difference_as_percent_of_the_mean_size": 100.7, "mean_absolute_difference_in_changes_between_members_as_percent_of_their_mean_size": 77.0}}}]}